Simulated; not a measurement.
{"formula": "K2TlTiCl6", "space_group": "P-1", "property": "effective masses", "method": {"name": "r²SCAN+U+rVV10 without spin–orbit coupling or phonons, as the bare bands' conductivity masses, averaged over each edge's carriers at 300 K", "program": "The DFT code and BoltzTraP2 26.3.1"}, "notes": ["A carrier's mass is the harmonic mean over directions.", "The distance to the next band is the least at one k-point, among the states within 0.1 eV of the edge.", "A density-of-states mass is that of one band with both spins which would hold as many carriers.", "Spin–orbit coupling on its heavy atoms can change the masses markedly.", "The moments are held in their order, which a real crystal may have lost at 300 K. Another order, even of nearly the same energy, can halve or double a heavy mass.", "Values are capped at 50 mₑ. A heavier mass is only rough, and the interpolation's noise can make it far too light.", "These masses can depend strongly on the U, and with the same U two codes differed by a quarter in one of our tests. Real carriers in such a crystal may hop as small polarons, which are left out.", "Coordinates of k are in the reciprocal axes of the conventional cell.", "The remaining notes are on the crystal's structure and ground state.", "In our tests on five chlorides and bromides, the gap in r²SCAN with a U was up to 1.5 eV too narrow.", "r²SCAN+U+rVV10 can choose the wrong magnetic order, or give one to a crystal that really has none.", "A U can give moments to a compound with one d electron that really has none, as it does the metal SrVO₃, and VO₂, whose ions really pair.", "With a U, an order of the d orbitals can distort a crystal far more than it really does."], "caution": "Some of these results are doubtful; see the notes after them.", "values": {"electron_mass_mₑ": 5.2, "electron_masses_by_direction_mₑ": {"at 13° from [11−1]": 3.0, "at 21° from [1−10]": 8.0, "at 20° from c": 8.9}, "electron_density_of_states_mass_mₑ": 5.1, "effective_density_of_conduction_states_at_300_K_per_cm3": 2.9e+20, "conduction_bottom_at": "zone-boundary point k = (0, 0.5, 0)", "distance_to_the_next_conduction_band_of_its_spin_eV": 0.01, "distance_to_the_conduction_bottom_of_the_other_spin_eV": 0.59, "hole_mass_mₑ": 5.2, "hole_masses_by_direction_mₑ": {"along [1−1−1]": 3.3, "along [1−11]": 3.6, "at 9° from [11−1]": "over 50"}, "hole_density_of_states_mass_mₑ": 5.2, "effective_density_of_valence_states_at_300_K_per_cm3": 3e+20, "valence_top_at": "zone-boundary point k = (0, 0.5, 0.5)", "distance_to_the_next_valence_band_of_its_spin_eV": 1.05, "distance_to_the_valence_top_of_the_other_spin_eV": 1.11}, "structure": {"cell": {"a": 6.9, "b": 7.088, "c": 7.594, "alpha": 65.05, "beta": 64.01, "gamma": 64.97}, "sites": [["K", "2i", 0.273, 0.2398, 0.2695], ["Tl", "1a", 0, 0, 0], ["Ti", "1h", 0.5, 0.5, 0.5], ["Cl", "2i", 0.1717, 0.3775, 0.6601], ["Cl", "2i", 0.2798, 0.8167, 0.6328], ["Cl", "2i", 0.3971, 0.7117, 0.1824]], "relaxed_in": "r²SCAN+U+rVV10 (U = 1.4 eV on Ti)", "starting_structure": "a calculated one from the Alexandria database"}, "ground_state": {"method": "r²SCAN+U+rVV10", "program": "dft", "energy_above_hull_meV_per_atom": 40, "magnetic_order": "ferromagnetic", "kind_of_order_is_decided_in_this_method": false}, "notes_on_the_results": {"notes": ["Holes, whose edge lies at the zone-boundary point k = (0, 0.5, 0.5): 3.33 mₑ along [1−1−1], 3.63 along [1−11] and 250 at 9° from [11−1], with a harmonic mean of 5.17. Their density-of-states mass, that of one band with both spins which would hold as many carriers as all their valleys do, is 5.20 mₑ. At the edge's own wavevector, the next band of its spin lies 1.47 eV lower. Among the states within 0.1 eV of the edge, that vertical distance falls to about 1.05 eV. The other spin's edge lies about 1.11 eV lower.", "HSE06 puts the conduction bottom at zone-boundary point k = (0.5, 0, 0), so the electrons' masses may differ from these.", "The remaining notes are on the crystal's structure and ground state.", "The crystal's relaxation moved far from the starting structure.", "The crystal's relaxation began in space group R3 with 10 atoms in the primitive cell, and didn't keep that symmetry.", "The magnetic order is undecided, since the lowest states are too close to rank with confidence.", "The gap depends on the order: in r²SCAN+U+rVV10 and on the same k-points, another state, with opposed spins and no net moment, has a gap that is 0.08 eV wider."], "on_the_method": {"known_error": "We have no test on magnets or on bands as narrow as its electrons' and holes', whose masses depend strongly on the functional and the U, and whose real carriers often hop as small polarons."}}, "run_times": {"this_property": ["r²SCAN+U+rVV10 single point with band energies, 5 runs (10 atoms, 144 k-points, spin-polarised): from 37 s (bands at 160 k-points) to 60 s (bands at 320 k-points) on 16 vCPUs (Intel Xeon), summing to 4.1 min.", "BoltzTraP2, band interpolation and Boltzmann transport (10 atoms, 3 bands, 530 irreducible k-points): 6 s on 4 vCPUs (Intel Xeon).", "Together these used 66 vCPU-minutes."]}}